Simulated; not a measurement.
{"formula": "Ni2RhCu5", "space_group": "Pbam", "property": "magnetic ground state among collinear orders", "method": {"name": "r²SCAN", "program": "dft", "known_error": "On metals of V to Ni other than oxides and halides in our tests, it told rightly whether a magnet has a net moment or is an antiferromagnet in 82 of 96, made strong magnets' net moments 14% too large on average, and gave moments to 13 of 22 that have no magnetic order. Its competing phases and elements may have used any of our builds. Put on one zero, their energies agreed within 0.13 meV per atom in nine of ten, but about one magnetic run in fifty ended in another state."}, "structure": {"cell": {"a": 5.084, "b": 10.14, "c": 3.57}, "sites": [["Ni", "4g", 0.2482, 0.1252, 0], ["Rh", "2b", 0, 0, 0.5], ["Cu", "2d", 0, 0.5, 0.5], ["Cu", "4g", 0.2424, 0.3714, 0], ["Cu", "4h", 0.002, 0.7485, 0.5]], "relaxed_in": "r²SCAN", "starting_structure": "a calculated one from the Alexandria database"}, "values": {"magnetic_order": "none", "kind_of_order_is_decided_in_this_method": true, "net_moment_μB_per_formula_unit": 0.0}, "ground_state": {"method": "r²SCAN", "program": "dft", "energy_above_hull_meV_per_atom": 54}, "notes_on_the_results": {"notes": ["No lower state came from starting with parallel or opposed spins."]}}